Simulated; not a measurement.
{"formula": "Cu3NbTe4", "space_group": "P-43m", "property": "point defect", "of": {"defect": "F on Te's site"}, "method": {"name": "HSE06 supercell at one k-point, with the atoms held where r²SCAN+rVV10 left them after a search in PBEsol, and corrected for its size", "program": "VASP 6.6.1, with our DFT code for the band gap and the permittivities, and pydefect 0.10.1 for the correction", "known_error": "Twenty donors' levels were 0.13 eV from measured ones on average, but the eight deeper than 0.1 eV were 0.3 off and the worst 1.2."}, "notes": ["Charges from +1 to −1 were calculated, in a supercell of 48 atoms whose images lie 10.2 Å apart. There, at one mean-value k-point, away from Γ, VASP relaxed eleven defect structures with PBEsol, and then, with r²SCAN+rVV10, the best at each charge that the defect held. A relaxation stops, often at its first step in the second functional, once it is predicted to gain under 4 meV more in the first or 8 meV in the second, and that gain is counted. One that runs out of steps may have up to 50 meV left. The size correction (after Kumagai and Oba) uses a static permittivity of 9.8.", "Only the nearest neighbours are listed, so longer bonds may be left out.", "The remaining notes are on the crystal's structure and ground state.", "r²SCAN+rVV10 puts Cu's and Ag's filled d levels too high, so such a compound's gap is typically 0.6 to 1.1 eV too narrow, and can close."], "caution": "Some of these results are doubtful; see the notes after them.", "structure": {"cell": {"a": 5.906}, "sites": [["Cu", "3c", 0, 0.5, 0.5], ["Nb", "1b", 0.5, 0.5, 0.5], ["Te", "4e", 0.2408, 0.2408, 0.2408]], "relaxed_in": "r²SCAN+rVV10", "starting_structure": "a calculated one from the Materials Project"}, "values": {"host_band_gap_eV": 1.52, "stable_charges": [1, 0], "further_charges_may_be_stable": true, "transition_levels": [{"charges": "+1/0", "above_valence_band_eV": 1.01, "below_conduction_band_eV": 0.52}]}, "ground_state": {"method": "r²SCAN+rVV10", "program": "our DFT code", "energy_above_hull_meV_per_atom": 0, "magnetic_order": "none"}, "notes_on_the_results": {"notes": ["VASP then ran HSE06 on four of the defect's structures and on the perfect cell, with the atoms held. Those are the states that were stable in r²SCAN or might become so, and the hybrid hasn't tested any other charge. The valence-band top is the perfect cell's highest level, moved by r²SCAN's step from its k-point to the true top, and the gap of 1.5 eV is HSE06's by our DFT code. These values leave out spin–orbit coupling, which narrows the ground state's gap by 0.08 eV.", "As the Fermi level rises through the gap, the defect's charge goes from +1 to 0. (+1/0) lies 1.01 eV above the valence-band top and 0.52 eV below the conduction-band bottom. No negative state was found to be stable in the gap (though the crossing (0/−1) lies only 0.16 eV inside the conduction band).", "Counting from the valence-band top, the study from r²SCAN+rVV10's energies, in the same gap, has (+1/0) at 1.22 eV.", "At a charge of +1, it has 1 Nb at 1.93 Å, where Te had 3 Cu at 2.59 Å and 1 Nb at 2.65 Å (of which 3 Cu are now 2.82 to 2.88 Å away), and lies 0.7 Å off the site. At a charge of 0, with one unpaired electron and 82% of the atoms' spin on one Nb, it has 1 Nb at 1.93 Å, where Te had 3 Cu at 2.59 Å and 1 Nb at 2.65 Å (of which 3 Cu are now 2.87 to 2.96 Å away), and lies 0.7 Å off the site.", "At a charge of −1 the extra electrons spread widely from each of the search's usual starting structures that settled in PBEsol, whose conduction band lies too low. So four distorted starting structures were relaxed again at a k-point where that band lies 0.18 eV higher. The lowest structure that kept those electrons localised gave no such state back at the usual k-point, with its atoms held. A DX centre isn't ruled out."]}, "run_times": {"this_property": ["Our DFT code, r²SCAN single point, 2 runs (8 atoms): 13 s (256 k-points) and 15 s (54 k-points) on 4 vCPUs.", "Our DFT code, r²SCAN single point with band energies, 3 runs (8 atoms): from 7 s (54 k-points, bands at 19 k-points) to 11 s (5×5×5 k-mesh, bands at 4 k-points) on 4 vCPUs (Intel Xeon), summing to 26 s.", "Our DFT code, HSE06 single point with band energies (8 atoms, 5×5×5 k-mesh, bands at 5 k-points): 77 s on 16 vCPUs (AMD EPYC).", "Our DFT code, r²SCAN DFPT Γ-point phonons, permittivity and Born charges with their ground state (8 atoms, 5×5×5 k-mesh, further k-points of its own for the field's response): 90 s on 16 vCPUs (AMD EPYC).", "pydefect, finite-size charge corrections, 16 runs: 2 to 3 s each on 4 vCPUs, summing to 43 s.", "Its runs, timed or not, include those on the perfect crystal, and the semilocal search for the defect's structures."]}}